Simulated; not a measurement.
{"material": "amorphous Nb₀.₇Mg₀.₃O₂.₀₅ on monolayer MoS₂", "family": "amorphous insulators on monolayer channels", "design": {"channel": "MoS2", "host": "Nb", "guest": "Mg", "share": 0.3, "nitrogen": 0}, "what": "one cell of amorphous Nb₀.₇Mg₀.₃O₂.₀₅", "formula": "Mg10Nb24O70", "method": "Quenched from the melt with the learned potential PET-MAD, which also gave the vibrations, and relaxed with its cell in r²SCAN (our DFT code). The gap with vibrations is from one snapshot, so its difference from the gap at rest is noisy. A gap is at Γ. It passes over one filled level for every 20 anions, and up to as many empty ones that are spread over fewer than ten atoms. Our DFT code is version 0.2.0, and VASP is version 6.6.1, in our patched build r10. PET-MAD gives forces in two ways, as the gradient of its energy and by a quicker direct prediction, which needn't agree with it. This cell was quenched with the gradient, and the glasses in the method's own check against measurements with the direct forces. The optical permittivity is from r²SCAN in VASP.", "check_against_measurements": {"summary": "This method failed its check, against 20 barriers for holes by photoemission on MoS₂ and WS₂ of one or more layers. A change of insulator was 1.31 eV off (root mean square), where 0.5 was allowed and predicting no change gives 1.28. The values were 1.0 eV off, and the worst, one each of TiO₂ and ZnO, 2.5 eV. Three changes of channel on silica were 0.95 eV off, against 0.57. Six conduction edges by internal photoemission were from 0.4 eV too low to 1.4 eV too high. These figures are from before hydrogen was tethered to the anions in the melt. The channel's gap, which the barrier for electrons subtracts, is unchecked, as are the density, the permittivity and the bonds.", "properties": {}}, "caveats": ["By our own rule, a cell is partly crystallised if its cations' strongest Bragg peak is over half a perfect crystal's. Glassy ones have 0.15 to 0.4 of it, and some lie between.", "The hybrid's gaps of these glasses can miss those of real films by about 2 eV either way. Silica's is 9.9 eV against a measured 8.9 (Afanas'ev and Stesmans, 2000)."], "quench_ps": 14.7, "partly_crystallised": false, "density_g_cm3": 3.662, "optical_permittivity_zz": 3.659, "gap_ev": {"r2scan": 3.653, "hse06": 4.734, "dielectric_dependent_pbe0": 5.717, "dielectric_dependent_pbe0_with_vibrations": 5.049}, "cations": {"Mg": {"anions_around": 4.9, "median_bond_angstrom": 2.039}, "Nb": {"anions_around": 5.292, "median_bond_angstrom": 1.919}}, "largest_force_left_ev_angstrom": 0.017, "structure_from_learned_potential": {"lattice_angstrom": [[11.744, 0.0, 0.0], [0.0, 11.744, 0.0], [0.0, 0.0, 11.744]], "sites_fractional": [["Mg", 0.918, 0.5219, 0.3287], ["O", 0.784, 0.7991, 0.3915], ["O", 0.4123, 0.4874, 0.5501], ["Mg", 0.2936, 0.0178, 0.7796], ["O", 0.6151, 0.8781, 0.6184], ["O", 0.6028, 0.6654, 0.4716], ["O", 0.4788, 0.6706, 0.7402], ["O", 0.8278, 0.4212, 0.2248], ["O", 0.7608, 0.5505, 0.0108], ["O", 0.263, 0.3143, 0.4892], ["O", 0.3156, 0.5494, 0.7891], ["O", 0.8667, 0.5458, 0.7647], ["O", 0.8495, 0.8688, 0.6235], ["O", 0.5317, 0.0953, 0.4641], ["Nb", 0.8751, 0.9448, 0.4845], ["Mg", 0.6105, 0.7058, 0.6385], ["O", 0.2093, 0.0746, 0.5163], ["O", 0.6817, 0.7961, 0.0272], ["Mg", 0.9992, 0.9976, 0.8701], ["Nb", 0.9181, 0.7859, 0.2658], ["O", 0.8026, 0.2313, 0.0987], ["Mg", 0.464, 0.2604, 0.8918], ["Nb", 0.6715, 0.6986, 0.3312], ["O", 0.0521, 0.7679, 0.1638], ["O", 0.484, 0.9153, 0.0277], ["O", 0.0832, 0.8549, 0.9223], ["O", 0.8512, 0.0538, 0.7769], ["Nb", 0.6465, 0.2076, 0.1265], ["O", 0.3827, 0.7691, 0.1629], ["O", 0.994, 0.2272, 0.1939], ["O", 0.6938, 0.1423, 0.6243], ["O", 0.9756, 0.6292, 0.9659], ["Nb", 0.0917, 0.7327, 0.0143], ["Nb", 0.3035, 0.4276, 0.4091], ["O", 0.6727, 0.0541, 0.0622], ["Nb", 0.7119, 0.498, 0.1459], ["O", 0.0123, 0.3689, 0.3676], ["O", 0.0385, 0.5126, 0.1926], ["Nb", 0.9567, 0.1976, 0.0301], ["Mg", 0.7808, 0.6907, 0.9222], ["O", 0.8452, 0.8803, 0.1755], ["Mg", 0.7721, 0.4696, 0.6509], ["Nb", 0.7822, 0.1997, 0.7781], ["Nb", 0.5419, 0.0374, 0.9497], ["Nb", 0.5661, 0.4751, 0.4544], ["O", 0.4249, 0.8587, 0.4478], ["Nb", 0.3537, 0.6902, 0.8571], ["O", 0.2119, 0.187, 0.7449], ["O", 0.0877, 0.3314, 0.0354], ["Nb", 0.54, 0.7642, 0.0887], ["Nb", 0.9376, 0.3326, 0.5059], ["Nb", 0.3883, 0.7576, 0.3192], ["Nb", 0.4545, 0.5065, 0.7033], ["O", 0.6044, 0.6297, 0.1699], ["O", 0.0872, 0.6601, 0.7641], ["O", 0.7127, 0.7349, 0.77], ["O", 0.8516, 0.8573, 0.8854], ["O", 0.3952, 0.9907, 0.6527], ["O", 0.4721, 0.6819, 0.968], ["O", 0.201, 0.5501, 0.4663], ["O", 0.6361, 0.965, 0.8381], ["O", 0.7563, 0.0304, 0.4307], ["O", 0.6464, 0.2025, 0.8566], ["O", 0.2945, 0.8245, 0.8026], ["O", 0.4095, 0.6117, 0.3542], ["O", 0.4186, 0.0907, 0.8649], ["O", 0.6392, 0.3398, 0.4973], ["Nb", 0.1129, 0.1116, 0.618], ["O", 0.6642, 0.5196, 0.3358], ["O", 0.6645, 0.2001, 0.2822], ["O", 0.5651, 0.8064, 0.2709], ["O", 0.8342, 0.2356, 0.4328], ["O", 0.0888, 0.1431, 0.9298], ["O", 0.2278, 0.7724, 0.3438], ["O", 0.507, 0.1833, 0.0417], ["O", 0.8256, 0.3136, 0.6694], ["O", 0.6199, 0.3735, 0.1077], ["O", 0.2335, 0.6719, 0.9811], ["O", 0.1277, 0.7783, 0.5728], ["O", 0.4896, 0.3828, 0.7831], ["O", 0.6139, 0.5242, 0.632], ["O", 0.4626, 0.3937, 0.3661], ["Mg", 0.79, 0.9374, 0.0323], ["Nb", 0.6718, 0.174, 0.4763], ["O", 0.2357, 0.3875, 0.2606], ["O", 0.8736, 0.4778, 0.5134], ["O", 0.0922, 0.4104, 0.8144], ["O", 0.8856, 0.2581, 0.8941], ["Nb", 0.4966, 0.9584, 0.5476], ["O", 0.0487, 0.2677, 0.5984], ["Nb", 0.135, 0.6932, 0.4473], ["Nb", 0.0898, 0.3716, 0.1972], ["Nb", 0.0075, 0.5469, 0.8254], ["Mg", 0.8436, 0.2597, 0.2665], ["O", 0.9823, 0.8909, 0.3748], ["O", 0.9937, 0.6621, 0.3843], ["O", 0.9701, 0.0542, 0.546], ["O", 0.3058, 0.3058, 0.9303], ["Mg", 0.1353, 0.8191, 0.7331], ["O", 0.9218, 0.0462, 0.0183], ["O", 0.8169, 0.6486, 0.2455], ["Nb", 0.7564, 0.8873, 0.7597], ["Nb", 0.1701, 0.2768, 0.8733], ["O", 0.118, 0.9875, 0.7344]]}, "structure_after_r2scan": {"lattice_angstrom": [[12.263, 0.163, -0.117], [0.163, 11.648, 0.013], [-0.117, 0.013, 11.41]], "sites_fractional": [["Mg", 0.9263, 0.5158, 0.3443], ["O", 0.7876, 0.8115, 0.3743], ["O", 0.4069, 0.4948, 0.5514], ["Mg", 0.3105, 0.0244, 0.7753], ["O", 0.6099, 0.8915, 0.6057], ["O", 0.6231, 0.6769, 0.4728], ["O", 0.4751, 0.6859, 0.7361], ["O", 0.8373, 0.4205, 0.23], ["O", 0.7852, 0.5628, 0.0137], ["O", 0.3037, 0.2822, 0.5237], ["O", 0.3211, 0.5682, 0.7904], ["O", 0.862, 0.5621, 0.783], ["O", 0.8377, 0.8816, 0.6048], ["O", 0.5309, 0.1115, 0.4561], ["Nb", 0.8626, 0.9576, 0.4618], ["Mg", 0.5997, 0.7195, 0.6367], ["O", 0.1883, 0.0505, 0.5261], ["O", 0.6782, 0.8026, 0.0072], ["Mg", 0.9821, 0.9797, 0.8729], ["Nb", 0.9255, 0.775, 0.2613], ["O", 0.8026, 0.2289, 0.0992], ["Mg", 0.4311, 0.2743, 0.9025], ["Nb", 0.6787, 0.7053, 0.3257], ["O", 0.0674, 0.7548, 0.1787], ["O", 0.4927, 0.928, 0.0133], ["O", 0.0761, 0.8426, 0.929], ["O", 0.8447, 0.0558, 0.7743], ["Nb", 0.6495, 0.2221, 0.1173], ["O", 0.3935, 0.7868, 0.1583], ["O", 0.9819, 0.2096, 0.2101], ["O", 0.6951, 0.1519, 0.6234], ["O", 0.0131, 0.6013, 0.9842], ["Nb", 0.1063, 0.7238, 0.0252], ["Nb", 0.3082, 0.3924, 0.4258], ["O", 0.6706, 0.0588, 0.0632], ["Nb", 0.7303, 0.506, 0.1452], ["O", 0.0056, 0.3509, 0.3859], ["O", 0.0512, 0.4941, 0.2186], ["Nb", 0.9503, 0.1865, 0.04], ["Mg", 0.7803, 0.6937, 0.9057], ["O", 0.86, 0.8341, 0.1355], ["Mg", 0.7712, 0.4927, 0.6559], ["Nb", 0.7829, 0.2051, 0.7815], ["Nb", 0.5514, 0.0538, 0.9389], ["Nb", 0.5563, 0.4932, 0.4447], ["O", 0.4232, 0.8742, 0.4295], ["Nb", 0.3587, 0.7067, 0.8603], ["O", 0.1966, 0.1565, 0.7558], ["O", 0.0775, 0.3084, 0.0506], ["Nb", 0.5503, 0.781, 0.083], ["Nb", 0.9261, 0.329, 0.5264], ["Nb", 0.3946, 0.7603, 0.314], ["Nb", 0.4559, 0.5174, 0.705], ["O", 0.6262, 0.6415, 0.1621], ["O", 0.0796, 0.6534, 0.763], ["O", 0.7111, 0.7432, 0.7548], ["O", 0.8488, 0.8562, 0.8725], ["O", 0.3987, 0.0025, 0.6411], ["O", 0.477, 0.6889, 0.9698], ["O", 0.2008, 0.5156, 0.4682], ["O", 0.6395, 0.9755, 0.8273], ["O", 0.7476, 0.0463, 0.4089], ["O", 0.6595, 0.2042, 0.8677], ["O", 0.2903, 0.8423, 0.8034], ["O", 0.4584, 0.6231, 0.3506], ["O", 0.4283, 0.1084, 0.8542], ["O", 0.6212, 0.349, 0.4926], ["Nb", 0.0903, 0.0921, 0.6227], ["O", 0.6621, 0.5189, 0.3333], ["O", 0.6614, 0.2192, 0.2777], ["O", 0.5783, 0.8195, 0.26], ["O", 0.818, 0.2501, 0.4415], ["O", 0.0702, 0.1263, 0.9325], ["O", 0.2454, 0.732, 0.34], ["O", 0.5117, 0.1999, 0.0367], ["O", 0.8177, 0.3291, 0.674], ["O", 0.6383, 0.3885, 0.0927], ["O", 0.2493, 0.685, 0.9866], ["O", 0.1608, 0.7528, 0.5738], ["O", 0.4781, 0.394, 0.7969], ["O", 0.606, 0.531, 0.6321], ["O", 0.4524, 0.4025, 0.361], ["Mg", 0.784, 0.9358, 0.0256], ["Nb", 0.665, 0.1909, 0.4727], ["O", 0.2249, 0.3363, 0.2881], ["O", 0.8812, 0.4847, 0.5242], ["O", 0.0816, 0.3989, 0.8151], ["O", 0.8869, 0.2572, 0.8965], ["Nb", 0.4951, 0.9734, 0.5334], ["O", 0.034, 0.2575, 0.6213], ["Nb", 0.1493, 0.6666, 0.4466], ["Nb", 0.0837, 0.3456, 0.2214], ["Nb", 0.0057, 0.5425, 0.8295], ["Mg", 0.8372, 0.2581, 0.2721], ["O", 0.9679, 0.9053, 0.3496], ["O", 0.0047, 0.6625, 0.3919], ["O", 0.9546, 0.0659, 0.525], ["O", 0.2777, 0.2897, 0.939], ["Mg", 0.1357, 0.8102, 0.7342], ["O", 0.9117, 0.0364, 0.0244], ["O", 0.8238, 0.638, 0.2612], ["Nb", 0.7542, 0.8961, 0.7447], ["Nb", 0.1481, 0.259, 0.878], ["O", 0.0705, 0.965, 0.7243]]}, "run_times": ["r²SCAN and HSE06 on the channel in our DFT code, 2 runs (3 to 12 atoms): 8 to 30 s each on 16 vCPUs (AMD EPYC, Intel Xeon).", "melt and quench of the film with PET-MAD, 16 runs (125 atoms): 2,096 to 6,480 s each on 4 vCPUs (AMD EPYC).", "relaxation of the sheet on the film with PET-MAD and D3, 16 runs (161 atoms): 483 to 1,402 s each on 4 vCPUs (AMD EPYC).", "r²SCAN+rVV10 relaxation of the stack in our DFT code, 16 runs (161 atoms): 61 to 208 s each on 16 vCPUs (AMD EPYC, Intel Xeon).", "melt, quench and vibrations of the glass with PET-MAD, on its energy's gradient, 6 runs (104 atoms): 3,598 to 3,818 s each on 4 vCPUs (AMD EPYC).", "r²SCAN relaxation of the glass in our DFT code, 6 runs (104 atoms): 143 to 731 s each on 16 vCPUs (AMD EPYC, Intel Xeon).", "levels of the glass in our DFT code, once with HSE06 and twice with dielectric-dependent PBE0, 6 runs (104 atoms): 203 to 387 s each on 16 vCPUs (AMD EPYC, Intel Xeon)."]}